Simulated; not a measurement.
{"formula": "Ba3Y2MoO9", "space_group": "C2/c", "property": "dielectric response", "method": {"name": "r²SCAN perturbation theory, at 0 K", "program": "dft", "known_error": "In our tests against measurements, in r²SCAN, electronic permittivities under 5, in transition metals' compounds, were typically 10% off (4 crystals), and static ones over 40 were from 6 to 130% too high, the largest worst (8, mostly measured at room temperature)."}, "notes": ["The indices and the reflectance, at normal incidence, hold well below the gap and above the vibrations, and the polarisability is by Clausius and Mossotti's relation. A single permittivity is a mean over directions, and the single index and the reflectance follow from the mean electronic permittivity. The principal indices are listed lowest first, and the birefringence is their spread.", "Tensors have x along a and y in the plane of a and b, and a Born tensor is that of the atom at its site's listed position, with a row for each direction of the field. An element's sites are numbered in the structure's order.", "The listed frequencies are harmonic, at Γ and transverse, with each degenerate set given once. Stability away from Γ wasn't calculated.", "The remaining notes are on the crystal's structure and ground state.", "The gap in r²SCAN is typically 20 to 30% too narrow, by our tests."], "caution": "Some of these results are doubtful; see the notes after them.", "values": {"static_permittivity": 41.3, "electronic_permittivity": 4.5, "ionic_permittivity": 36.8, "refractive_index": 2.12, "principal_refractive_indices": [2.115, 2.115, 2.136], "birefringence": 0.021, "reflectance_below_the_gap": 0.129, "electronic_polarisability_Å3_per_formula_unit": 29.7, "static_permittivity_tensor": [[44.3, 0, 5.4], [0, 43.0, 0], [5.4, 0, 36.6]], "electronic_permittivity_tensor": [[4.55, 0, -0.03], [0, 4.47, 0], [-0.03, 0, 4.49]], "born_charges_e": [{"site": "Ba1", "mean": 2.7, "tensor": [[2.6, 0, -0.1], [0, 2.39, 0], [-0.12, 0, 3.11]]}, {"site": "Ba2", "mean": 2.73, "tensor": [[2.91, -0.01, -0.12], [-0.09, 2.75, 0.04], [-0.1, 0.09, 2.52]]}, {"site": "Y", "mean": 4.5, "tensor": [[4.53, -0.13, 0], [0.09, 4.48, 0.18], [-0.03, -0.08, 4.5]]}, {"site": "Mo", "mean": 7.51, "tensor": [[7.66, 0, 0.01], [-0.08, 7.64, 0.04], [0, 0.05, 7.23]]}, {"site": "O1", "mean": -2.74, "tensor": [[-3.27, 0, 0.68], [0, -2.17, 0], [0.85, 0, -2.8]]}, {"site": "O2", "mean": -2.73, "tensor": [[-2.17, -0.86, -0.52], [-0.85, -3.57, -1.17], [-0.48, -1.14, -2.45]]}, {"site": "O3", "mean": -2.75, "tensor": [[-2.45, -0.89, -0.83], [-0.85, -2.96, -1.18], [-0.81, -1.17, -2.83]]}, {"site": "O4", "mean": -2.73, "tensor": [[-3.76, -0.02, 1.43], [-0.07, -1.75, 0.02], [1.38, 0.03, -2.68]]}, {"site": "O5", "mean": -2.76, "tensor": [[-2.56, 0.42, -0.26], [0.44, -2.88, 0.57], [-0.31, 0.67, -2.83]]}], "infrared_active_frequencies_cm-1": [58, 59, 72, 74, 81, 83, 102, 106, 117, 121, 124, 125, 128, 148, 174, 175, 188, 193, 204, 210, 217, 219, 220, 225, 234, 246, 263, 270, 286, 288, 328, 328, 338, 345, 390, 402, 516, 516, 523, 526, 529, 541, 548, 700, 737], "permittivity_that_each_adds": [0.95, 0.33, 0.32, 1.88, 5.4, 0.49, 6.17, 2.8, 1.42, 0.01, 0.01, 0.06, 2.52, 0.02, 1.87, 2.54, 1.1, 2.0, 0.6, 0.14, 0.19, 0.11, 0.06, 0.02, 0.07, 0.15, 1.67, 0.03, 0.48, 0.86, 0.17, 0.01, 0.35, 0.1, 0.01, 0.0, 0.53, 0.61, 0.61, 0.03, 0.1, 0.0, 0.01, 0.0, 0.0], "other_optical_frequencies_cm-1": [20, 48, 58, 60, 74, 83, 85, 89, 104, 104, 109, 115, 116, 129, 134, 150, 158, 169, 181, 185, 201, 229, 241, 256, 280, 293, 370, 397, 398, 401, 403, 415, 416, 514, 517, 523, 525, 538, 544, 714, 778, 782], "highest_polar_longitudinal_frequency_cm-1": 737}, "structure": {"cell": {"a": 10.475, "b": 5.981, "c": 14.75, "beta": 90.59}, "sites": [["Ba", "4e", 0, 0.0021, 0.25], ["Ba", "8f", 0.1657, 0.4988, 0.4132], ["Y", "8f", 0.1677, 0.4979, 0.6669], ["Mo", "4a", 0, 0, 0], ["O", "4e", 0, 0.4862, 0.25], ["O", "8f", 0.065, 0.2598, 0.5623], ["O", "8f", 0.0895, 0.1951, 0.0837], ["O", "8f", 0.1494, 0.0023, 0.4239], ["O", "8f", 0.23, 0.1955, 0.7338]], "relaxed_in": "r²SCAN", "starting_structure": "a guess, made by putting other elements into another crystal's structure, and relaxing or resizing it with learned potentials"}, "ground_state": {"method": "r²SCAN", "program": "dft", "energy_above_hull_meV_per_atom": 0, "magnetic_order": "none"}, "notes_on_the_results": {"notes": ["Of the 36.8 that the ions add to the mean permittivity, 6.17 comes from the vibration at 102 cm⁻¹ (kinetic energy 49% Ba and 37% O) and 5.40 from that at 81 cm⁻¹ (68% Ba and 25% O). The lowest vibration that adds 0.1 or more is at 58 cm⁻¹ (66% Ba and 20% O), and adds 0.95. The polar vibrations' mean frequency, weighted by what each adds and taken over inverse squares, is 109 cm⁻¹.", "The lowest optical vibration's kinetic energy is 88% O and 11% Ba, and the highest one's 100% O.", "The lowest vibration at Γ, at 20 cm⁻¹, is too near zero to tell whether the crystal would distort.", "The structure's symmetry forbids piezoelectricity."]}, "run_times": {"this_property": ["r²SCAN DFPT Γ-point phonons, permittivity and Born charges with their ground state (30 atoms, 30 k-points, further k-points of its own for the field's response): 97 s on 16 vCPUs (AMD EPYC)."]}}